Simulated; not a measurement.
{"defect": "a dangling bond on Si, backed by three N", "passivant": "As in place of the Si", "place": "5.1 Å into the amorphous Si₃N₄ from interface 2, the N face, (000-1), of Al₀.₂₅Ga₀.₇₅N under Si₃N₄", "stack": "Si₃N₄ on the polar faces of Al₀.₂₅Ga₀.₇₅N", "series": ["one dangling bond's passivants (at H166, a dangling bond on Si, backed by three N) in a stack of Si₃N₄ on the polar faces of Al₀.₂₅Ga₀.₇₅N, by the passivant", "As in place of the Si on the dangling bonds in a stack of Si₃N₄ on the polar faces of Al₀.₂₅Ga₀.₇₅N", "As in place of the X (X is the site's own atom), at the dangling bond that H166 leaves in a stack of Si₃N₄ on the polar faces of Al₀.₂₅Ga₀.₇₅N, and in stacks of the same bonding, by the channel's share of Al"], "model": "The clean cell has 292 atoms and is 11.5 × 11.5 Å in the plane. It repeats 12 Å of Al₀.₂₅Ga₀.₇₅N and 11 Å of amorphous Si₃N₄, with no vacuum. In the plane the Al₀.₂₅Ga₀.₇₅N has r²SCAN's lattice constant of GaN (a = 3.184 Å). About a quarter of each plane's cations are Al, at random, but its band edges are an ordered alloy's. The film is one small network of about 3.0 g/cm³, which stands in for the glass. 10% of its atoms are H, which its band edges and permittivity leave out. Interface 1 has ten Ga–N and three Al–N bonds to the film. Interface 2 has seven N–Si bonds to the film, with three threefold N atoms left unbonded to it. Both faces' bonding was chosen by counting electrons, to fill every bond and to offset the crystal's polarisation. In r²SCAN the highest filled level, which lies mostly on N in the film, is 0.5 eV over the channel's valence edge. The cell has one twofold N atom, five fourfold N atoms and one fivefold Si atom. The cell has the bonds of a model of Si₃N₄ on the polar faces of GaN. That is one of 48 networks that were annealed by switching bonds under a model of springs, with 21 H atoms on chosen sorts of site. The learned potential PET-MAD relaxed the lowest, and r²SCAN chose among eight for a low energy, a clean gap, a small field in the channel and a usual density. The cell was aged until 47 anneals and pushes with PET-MAD proposed nothing that r²SCAN put 0.01 eV lower. r²SCAN then relaxed its atoms and its period. A real interface has many local structures, and this is only one.", "method": "Plane-wave PAW DFT in our DFT code, with waves that fade out about a cutoff of 510 eV and end at 561, the one k-point (¼, ¼, ¼) and 0.01 eV of Gaussian smearing. The meta-GGA r²SCAN and the screened hybrid HSE06 each relaxed all the atoms, at a fixed lattice. The learned potential PET-MAD, which knows no charge, relaxed 12 starts of the bare defect and 14 with the passivant, and proposed their forms. Rough neutral single points, and then the relaxed states' orbitals, suggested which charges could be stable with the Fermi level between about 0.5 and 5.1 eV on HSE06's scale below. No charge past ±4 was tried, nor past ±2 in a cell that differs from the clean one only by an O atom or an added H. r²SCAN relaxed the likeliest forms, and any that were built by rule, with the charge +1, 0 or −1 when bare and +2, +1, 0, −1 or −2 with the passivant. HSE06 relaxed the lowest of them, and further starts. Each charge's lowest state was then solved again with a free spin and a search for lower electronic states. A charge counts only if it stays at the defect, and its periodic images are removed by this study's own solution of Komsa and Pasquarello's model for layered dielectrics. The single points are only of the charges that HSE06 holds. So small a cell can't show a shallow level. A layer's band edges are calculated apart, in the same functional on a k-mesh, and lined up by the potential at its inner atoms. They are the bulk material's, and lack a thin layer's confinement, though a monolayer's are those of the lone sheet. A crystal's have r²SCAN's shift from spin–orbit coupling, which nothing else has, and a glass's lie in the tails of its bands. No energy has vibrations or temperature.", "known_errors": "Against 10 measured activation energies of H₂'s reaction with dangling bonds and of the H's loss, with zero-point terms, HSE06 was 0.35 eV off on average (16% of their size). That missed our marks, but beat predicting no change between like cases. The others' mean misses were: HISS 0.36 eV (17%), r²SCAN 0.39 eV (18%). At the Si and Ge of a channel, its barriers counted from H₂ in the gas were on average 0.33 eV too low (21%), and its energies to free an H atom 0.48 eV too high (18%). Some of the measured barriers count from H₂ dissolved in the oxide, which could move that first error by 0.1 eV (6%) either way. Those are all in Si, SiGe, SiC or SiO₂, and no other material's, passivant's or step's energy was checked. r²SCAN's anharmonic X–H stretches were on average 2.6% from 12 measured ones, some of them on free surfaces. That failed our check, as it did no better between like cases than predicting no change. Against 10 measured levels of dangling bonds at Si and SiC under SiO₂, HSE06 was 0.58 eV off on average (28% of the gap). That failed our check, as it did no better between like cases than predicting no change. On Si its +1/0 levels were on average 0.31 eV too low (28%), and its 0/−1 levels 0.13 eV too high (12%). On SiC those of a C adatom over a second-layer C, which may not be the measured centre, were 2.01 eV too high (62%). On the hollow site, which was tried afterwards, its +1/0 level was 0.43 eV too low (13%), and its 0/−1 level 0.92 eV too high (28%). Against 46 measured levels of main-group defects in bulk crystals, placed in the middle of such stacks' channels, HSE06 gave a value for 43, and was 0.13 eV off on average (7% of the gap). That missed our marks, but beat predicting no change between like cases. Against 24 measured levels of transition metals placed likewise, HSE06 was 0.18 eV off on average (13% of the gap). That passed our check. Against 9 measured levels in insulators, which are less surely assigned, HSE06 gave a value for 7, and was 0.54 eV off on average (8% of the insulator's calculated gap), mostly too low. That missed our marks, but beat predicting no change between like cases. Against 36 measured valence offsets at insulators, HSE06 was 0.73 eV off on average (36% of their size), mostly too low. That missed our marks, but beat predicting no change between like cases. HSE06's isotropic hyperfine couplings were a median of 22% from 9 measured ones. That missed our marks, but beat predicting no change between like cases. This stack's HSE06 barrier for holes from Al₀.₂₅Ga₀.₇₅N into amorphous Si₃N₄, at its (0001) face, is 0.83 eV (19% of the latter layer's calculated gap) under one laboratory's measurement. This stack's HSE06 barrier for electrons from Al₀.₂₅Ga₀.₇₅N into amorphous Si₃N₄, at its (0001) face, is 0.70 eV (94%) over one laboratory's measurement. At the nitride's K centre (a dangling bond on Si with three N behind it), HSE06 had the neutral's spin on that Si, as measured, at 6 of 6 sites, and the measured negative U at 2 of 6 sites (with no value at 1). The mean of its two levels was 1.22 eV too low (27% of the gap). This is no independent check. A 4×4 k-mesh moved r²SCAN's formation energies of seven defects by up to 0.03 eV (about 1%) in a stack on Si that is 12 Å wide, and a Si vacancy's by 0.18 eV (about 5%) in one of 11 Å. The search for forms had one round unless the method says two, and it can miss a lower one, above all in a glass. After one round, a harder search put some charge over 0.1 eV lower in r²SCAN in 18 of 70 random defects, by 0.55 eV on average (19% of those formation energies) and up to 1.3. After two, a third round did so in 8 of 50 others, by 0.47 eV on average (23% of those formation energies) and up to 1.0. A state with fewer than two unpaired electrons had our DFT code's light search for lower electronic states, and its standard one lowered none of 180 such states. In 139 defects, VASP's r²SCAN levels on the same structures differed by 0.02 eV on average (0.8% of the first layer's HSE06 gap). In 73 cases drawn at random, a wider search from another seed found a passivated form over 0.1 eV lower in r²SCAN for 21, by up to 3.44 eV (74% of its binding energy). In 69 cases, VASP's r²SCAN binding energy on the same structures differed by 0.03 eV on average (0.5%).", "notes": ["In HSE06 the valence band of amorphous Si₃N₄ reaches into the gap of Al₀.₂₅Ga₀.₇₅N, to 0.69 eV, so a level or a Fermi level under that lies in that band.", "Bare: A level within about 1 eV of an edge of amorphous Si₃N₄ may be that of a carrier which the glass traps by itself, beside the defect."], "conventions": "Edges, levels and orbitals count from each functional's own valence edge of Al₀.₂₅Ga₀.₇₅N, where that layer comes nearest to the bare defect. A built-in field makes that edge vary with depth, which moves any energy that changes the charge. A binding energy is what it takes to remove the passivant, and a reaction energy is negative where passivation gives energy off. A solid element has its r²SCAN structure, with rVV10 for As, a dense k-mesh, and no spin unless it's Cr, Mn, Fe, Co or Ni. An energy at an edge or at mid-gap has the Fermi level there in Al₀.₂₅Ga₀.₇₅N, and each defect in its lowest held charge. Atoms keep their numbers in the clean stack, added ones follow those, and z runs across the layers. Each near atom is at its periodic image nearest the defect, so a bond may cross the cell's edge. An IAO charge is an atom's charge in our DFT code's intrinsic atomic orbitals.", "band_edges_eV": {"HSE06": {"Al₀.₂₅Ga₀.₇₅N": {"valence": 0.0, "conduction": 3.72}, "amorphous Si₃N₄": {"valence": 0.69, "conduction": 5.14}}, "HISS": {"Al₀.₂₅Ga₀.₇₅N": {"valence": 0.0, "conduction": 4.6}, "amorphous Si₃N₄": {"valence": 0.63, "conduction": 5.91}}, "TASK": {"Al₀.₂₅Ga₀.₇₅N": {"valence": 0.0, "conduction": 3.68}, "amorphous Si₃N₄": {"valence": 0.79, "conduction": 5.3}}, "r²SCAN": {"Al₀.₂₅Ga₀.₇₅N": {"valence": 0.0, "conduction": 2.9}, "amorphous Si₃N₄": {"valence": 0.75, "conduction": 4.31}}, "G₀W₀ from HSE06, in the bulk crystal, on HSE06's scale, with no like correction to the defect's levels": {"known_error": "G₀W₀'s edges aren't shown to be better than the hybrids'. It has no vertex terms or vibrations, its gap of Si is 1.41 eV, or 26% over the 1.12 measured at room temperature, and a start from r²SCAN made seven crystals' gaps 6 to 15% narrower.", "Al₀.₂₅Ga₀.₇₅N": {"valence": -0.83, "conduction": 3.66}}}, "reaction_energy_at_mid-gap_eV": {"exchanging atoms with grey As and Si": {"HSE06": 0.9, "HISS": 1.0, "r²SCAN": 1.01}}, "effect on the gap of Al₀.₂₅Ga₀.₇₅N": {"bare, it has a deep level in the gap; with the passivant, it has a deep level in the gap": ["HSE06", "HISS", "TASK", "r²SCAN"]}, "lowest_held_charges_as_the_Fermi_level_rises_through_that_gap": {"bare": {"HSE06": ["+1", "0", "−1"], "HISS": ["+1", "0", "−1"], "TASK": ["+1", "0", "−1"], "r²SCAN": ["+1", "0", "−1"]}, "passivated": {"HSE06": ["0", "−1", "−2"], "HISS": ["0", "−1", "−2"], "TASK": ["0", "−1", "−2"], "r²SCAN": ["0", "−1"]}}, "charge_transition_levels_eV": {"bare": {"+1/0": {"HSE06": 1.84, "HISS": 2.2, "TASK": 1.45, "r²SCAN": 1.22}, "0/−1": {"HSE06": 3.17, "HISS": 3.76, "TASK": 3.02, "r²SCAN": 2.65}}, "passivated": {"0/−1": {"HSE06": 3.02, "HISS": 3.52, "TASK": 2.58, "r²SCAN": 2.3}, "−1/−2": {"HSE06": 3.57, "HISS": 4.13, "TASK": 3.27, "r²SCAN": 3.0}}}, "agreement_of_the_functionals": {"all_give_the_reaction_with_the_elements_one_sign": true}, "bare_at_mid-gap_in_HSE06": [{"charge": "0", "net_spin_moment_mu_B": 1, "atoms": [{"atom": "Si165", "bonds_angstrom": {"N287": 1.697, "N257": 1.716, "N252": 1.753}, "bond_angles_degrees": [98.0, 104.1, 116.1], "iao_charge": 1.09, "iao_charge_in_the_clean_stack": 1.24}], "largest_move_of_a_host_atom_angstrom": {"within 5 Å": 0.03, "beyond": 0.01}, "hirshfeld_spins": {"Si165": 0.57}, "hyperfine_couplings_MHz": [{"atom": "Si165", "isotope": "Si-29", "isotropic": -834.8, "principal_values": [-960.0, -772.9, -771.6]}, {"atom": "N252", "isotope": "N-14", "isotropic": 27.4, "principal_values": [23.9, 24.1, 34.4]}, {"atom": "N287", "isotope": "N-14", "isotropic": 18.1, "principal_values": [15.3, 15.7, 23.3]}, {"atom": "N257", "isotope": "N-14", "isotropic": 12.1, "principal_values": [8.6, 8.9, 18.7]}], "localised_orbitals": [{"eV": 1.22, "spin": "up", "filling": 1.0, "share_on_the_near_atoms": 0.83, "largest_shares": {"Si165": 0.46, "N257": 0.09, "N252": 0.08}}, {"eV": 3.98, "spin": "down", "filling": 0.0, "share_on_the_near_atoms": 0.84, "largest_shares": {"Si165": 0.48}}], "included_correction_for_periodic_images_eV": 0.0}], "passivated_in_HSE06": [{"charge": "0", "net_spin_moment_mu_B": 0, "atoms": [{"atom": "As293", "bonds_angstrom": {"N287": 1.808, "N257": 1.84, "N252": 1.926}, "bond_angles_degrees": [90.4, 93.9, 104.8], "iao_charge": 0.99}], "new_bonds_angstrom": {"N252–As293": 1.93, "N257–As293": 1.84, "N287–As293": 1.81}, "largest_move_of_a_host_atom_angstrom": {"within 5 Å": 0.06, "beyond": 0.01}, "included_correction_for_periodic_images_eV": 0.0, "near_atoms_angstrom": {"As293": [0.0, 0.0, 0.0], "N287": [1.68, 0.44, -0.5], "N257": [0.61, -1.56, 0.76], "N252": [-0.26, 0.88, 1.69], "Si212": [-1.24, 2.15, 1.16], "H170": [1.36, -0.85, -2.24], "Si189": [-0.63, -1.92, 1.88], "N247": [-0.66, 2.79, -0.41], "Si233": [2.81, 0.52, 0.81], "N273": [-2.31, -1.07, 1.61], "Si225": [2.08, 1.61, -1.68], "Si210": [2.33, -2.09, 0.48], "N260": [2.15, 1.79, 1.74], "Si230": [0.95, 1.39, 2.89], "N262": [0.73, 1.87, -2.7], "Si202": [-0.7, 2.61, -2.13], "N169": [1.48, -1.66, -2.83]}}, {"charge": "−1", "net_spin_moment_mu_B": 1, "atoms": [{"atom": "As293", "bonds_angstrom": {"N287": 1.838, "N257": 1.856}, "bond_angles_degrees": [87.1], "iao_charge": 0.65}, {"atom": "Si189", "bonds_angstrom": {"N252": 1.72, "N257": 1.752, "N273": 1.766, "N248": 1.777}, "bond_angles_degrees": [104.7, 104.9, 105.6, 108.8, 115.2, 116.8], "iao_charge": 1.42, "iao_charge_in_the_clean_stack": 1.46}, {"atom": "N235", "bonds_angstrom": {"Si223": 1.69, "Si195": 1.694}, "bond_angles_degrees": [104.9], "iao_charge": -1.19, "iao_charge_in_the_clean_stack": -1.12}], "new_bonds_angstrom": {"Si189–N252": 1.72, "N257–As293": 1.86, "N287–As293": 1.84}, "broken_bonds_angstrom": {"Si189–N235": 3.07}, "largest_move_of_a_host_atom_angstrom": {"within 5 Å": 1.15, "beyond": 0.78}, "hirshfeld_spins": {"As293": 0.56}, "hyperfine_couplings_MHz": [{"atom": "As293", "isotope": "As-75", "isotropic": -9.8, "principal_values": [-259.3, -241.5, 471.3]}, {"atom": "Si189", "isotope": "Si-29", "isotropic": -27.7, "principal_values": [-30.3, -26.9, -25.9]}, {"atom": "N287", "isotope": "N-14", "isotropic": 5.3, "principal_values": [0.4, 0.6, 14.8]}, {"atom": "N252", "isotope": "N-14", "isotropic": 4.2, "principal_values": [2.5, 2.6, 7.5]}], "localised_orbitals": [{"eV": 2.25, "spin": "up", "filling": 1.0, "share_on_the_near_atoms": 0.86, "largest_shares": {"As293": 0.45, "N287": 0.11, "N257": 0.07}}, {"eV": 4.19, "spin": "down", "filling": 0.0, "share_on_the_near_atoms": 0.86, "largest_shares": {"As293": 0.47, "N287": 0.07}}], "included_correction_for_periodic_images_eV": 0.11}, {"charge": "−2", "net_spin_moment_mu_B": 0, "atoms": [{"atom": "As293", "bonds_angstrom": {"N287": 1.888, "N257": 1.912}, "bond_angles_degrees": [84.1], "iao_charge": 0.35}, {"atom": "Si189", "bonds_angstrom": {"N252": 1.716, "N257": 1.726, "N273": 1.781, "N248": 1.799}, "bond_angles_degrees": [102.8, 102.9, 106.6, 112.5, 114.5, 116.2], "iao_charge": 1.41, "iao_charge_in_the_clean_stack": 1.46}, {"atom": "N235", "bonds_angstrom": {"Si223": 1.688, "Si195": 1.694}, "bond_angles_degrees": [105.2], "iao_charge": -1.19, "iao_charge_in_the_clean_stack": -1.12}], "new_bonds_angstrom": {"Si189–N252": 1.72, "N257–As293": 1.91, "N287–As293": 1.89}, "broken_bonds_angstrom": {"Si189–N235": 3.12}, "largest_move_of_a_host_atom_angstrom": {"within 5 Å": 1.21, "beyond": 0.81}, "localised_orbitals": [{"eV": 3.04, "spin": "both", "filling": 1.0, "share_on_the_near_atoms": 0.85, "largest_shares": {"As293": 0.36, "N287": 0.09, "H170": 0.08, "Si212": 0.08}}], "included_correction_for_periodic_images_eV": 0.46}], "higher_forms_with_the_passivant": {"charge 0": {"r²SCAN": [{"eV_higher": 0.3, "net_spin_moment_mu_B": 0, "new_bonds_angstrom": {"Si189–N252": 1.72, "N257–As293": 1.81, "N287–As293": 1.76}, "broken_bonds_angstrom": {"Si189–N235": 3.01}}]}}, "charges_tried_and_not_held_with_the_passivant": {"r²SCAN": {"+2": "a hole lay in the stack's own filled states, wholly or in part", "+1": "a hole lay in the stack's own filled states, wholly or in part"}}, "run_times": ["r²SCAN relaxation in our DFT code, 5 runs (291 to 292 atoms): 58 to 180 s each on 16 vCPUs (AMD EPYC).", "search of the defect's forms with the learned potential PET-MAD, 2 runs (291 atoms): 319 to 424 s each on 16 vCPUs (AMD EPYC).", "r²SCAN single point with a search for lower states in our DFT code, 4 runs (291 to 292 atoms): 119 to 241 s each on 16 vCPUs (AMD EPYC).", "r²SCAN rough single points on the proposed forms in our DFT code, 2 runs (291 atoms): 45 to 158 s each on 16 vCPUs (AMD EPYC, AMD EPYC 9755).", "HSE06 relaxation in our DFT code (292 atoms): 342 s on 16 vCPUs (AMD EPYC).", "HSE06 single point with a search for lower states in our DFT code, 4 runs (291 to 292 atoms): 37 to 47 s each on one H200.", "HSE06 relaxation in our DFT code, 3 runs (291 atoms): 20 to 26 s each on one H200.", "HISS single point with a search for lower states in our DFT code, 4 runs (291 to 292 atoms): 54 to 76 s each on one H200.", "TASK single point with a search for lower states in our DFT code, 4 runs (291 to 292 atoms): 134 to 199 s each on 16 vCPUs (AMD EPYC).", "r²SCAN relaxation in our DFT code, 9 runs (291 to 292 atoms): 11 to 48 s each on one H100.", "r²SCAN single point with a search for lower states in our DFT code, 3 runs (291 atoms): 13 to 15 s each on one H100.", "HSE06 relaxation in our DFT code, 3 runs (291 atoms): 17 to 37 s each on one H100.", "HSE06 single point with a search for lower states in our DFT code, 3 runs (291 atoms): 41 to 46 s each on one H100.", "HISS single point with a search for lower states in our DFT code, 3 runs (291 atoms): 53 to 67 s each on one H100.", "TASK single point with a search for lower states in our DFT code, 3 runs (291 atoms): 13 to 16 s each on one H100."]}